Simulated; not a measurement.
{"formula": "Fe2OF3", "space_group": "Cmcm", "property": "refractive index and optical absorption", "method": {"name": "r²SCAN+U by independent particles, moved to HSE06's gap, without excitons, local fields, phonons or spin–orbit coupling", "program": "dft", "known_error": "We have no test on magnets, and in our tests on 54 other crystals with direct gaps over 1.2 eV, it missed the refractive index measured below the gap by 3% on average."}, "notes": ["In a magnet one shift for all transitions is crude, and those within an ion's own shell, which colour many such crystals, are missing.", "The onsets share the error of HSE06's gap. In our tests on 44 magnetic insulators of 3d metals, HSE06 missed the measured gap, mostly an edge of absorption, by 0.7 eV on average, and was usually too wide.", "Coordinates of k are in the reciprocal axes of the conventional cell.", "The remaining notes are on the crystal's structure and ground state.", "In our tests on five chlorides and bromides, the gap in r²SCAN with a U was up to 1.5 eV too narrow. We have tested no fluoride, whose gap may be several eV too narrow.", "r²SCAN+U can choose the wrong magnetic order, or give one to a crystal that really has none."], "caution": "The crystal's structure or ground state is in some doubt; see the notes after the results.", "structure": {"cell": {"a": 6.867, "b": 6.581, "c": 6.146}, "sites": [["Fe", "4a", 0, 0, 0], ["Fe", "4c", 0, 0.4639, 0.25], ["O", "4c", 0, 0.174, 0.25], ["F", "4c", 0, 0.7845, 0.25], ["F", "8e", 0.2913, 0, 0]], "relaxed_in": "r²SCAN+U (U = 2.5 eV on Fe)", "starting_structure": "a calculated one from the Materials Project"}, "values": {"refractive_index_at_long_wavelengths": 1.84, "electronic_permittivity": 3.4, "refractive_index_at_589_nm": 1.95, "refractive_index_at_589_nm_by_polarisation": {"along a": 1.79, "along b": 1.96, "along c": 2.09}, "birefringence_at_long_wavelengths": 0.218, "birefringence_at_589_nm": 0.302, "abbe_number": null, "onset_of_direct_absorption_at_1_per_μm_eV": 2.92, "onset_above_band_gap_eV": 1.79, "onset_of_direct_absorption_at_10_per_μm_eV": 3.19, "direct_absorption_at_589_nm_per_μm": 0, "efficiency_of_an_ideal_solar_cell_0.5_μm_thick_by_direct_absorption_percent": 1.6}, "ground_state": {"method": "r²SCAN+U", "program": "dft", "energy_above_hull_meV_per_atom": 46, "magnetic_order": "ferrimagnetic"}, "notes_on_the_results": {"notes": ["Every transition is moved up by 0.82 eV, which makes the least direct gap 2.85 eV, as in HSE06. The band gap in HSE06 is 1.14 eV, and without a phonon or the flip of a spin nothing is absorbed between the two.", "The transition across r²SCAN+U's least direct gap, at the zone-boundary point k = (0.5, 0.5, 0), is weak: its Kane energy 2|p|²/m is 0.07 eV, as a mean over polarisations (0.00 along a, 0.00 along b and 0.20 along c). No transition at that point up to 3.0 eV higher has a mean Kane energy of 1 eV.", "Some polarisation reaches 1 per μm at 2.90 eV, and at 3.12 eV all of them do, a spread of 0.22 eV. By axis, it is first reached at 3.12 eV along a, 2.90 eV along b and 2.92 eV along c.", "Up to 10 eV, the mean ε₂, smoothed by 0.1 eV, has peaks of 3.2 at 3.5 eV, 2.0 at 4.7 eV, 2.0 at 6.7 eV and 1.9 at 9.1 eV.", "The mean index rises by 0.1153 from 656 to 486 nm, for an Abbe number of 8.2, which doesn't count, since with the flip of a spin the crystal could absorb some of that light across its band gap.", "Sunlight (AM1.5G) offers 43.1 mA/cm² above the band gap of 1.14 eV, of which a film 500 nm thick on a mirror, with no reflection at its front, absorbs 2.3 by direct transitions. With only the radiative loss of a perfect absorber with that gap, a film's efficiency would be 1.6%.", "The remaining notes are on the crystal's structure and ground state.", "Another structure of this formula, one from the Materials Project in space group Amm2, lies 17 meV per atom below the crystal."]}, "run_times": {"this_property": ["HSE06 single point with band energies, 2 runs (12 atoms, 64 k-points, bands at 2 k-points, spin-polarised): 21 to 38 s each on 16 vCPUs (AMD EPYC).", "PBEsol+U single point, 2 runs (12 atoms, 3×3×3 k-mesh, spin-polarised): 6 to 8 s each on 4 vCPUs (AMD EPYC).", "PBEsol+U search for the lowest filling of the orbitals (12 atoms, 3×3×3 k-mesh, spin-polarised, light settings): 16 s on 4 vCPUs (AMD EPYC).", "r²SCAN+U single point with independent-particle optics (12 atoms, 256 k-points, 113 bands, k·p interpolation between the k-points, spin-polarised): 2.3 min on 4 vCPUs (AMD EPYC).", "r²SCAN+U single point with independent-particle optics (12 atoms, 256 k-points, 1 k-point for the optics, 37 empty bands, spin-polarised): 73 s on 4 vCPUs (AMD EPYC).", "Together these used 32 vCPU-minutes."]}}